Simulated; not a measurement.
{"formula": "Mn3PtN", "space_group": "Pm-3m", "property": "magnetocrystalline anisotropy and orbital moments", "method": {"name": "r²SCAN with spin–orbit coupling, in the projected form, by second variation, summed by tetrahedra, without the spins' canting", "program": "dft", "known_error": "On 20 ferromagnetic metals in our tests, given their measured structures and orders, it had the measured easy direction for 16 and the anisotropy constant within a factor of two for 10, but another order can reverse its sign. r²SCAN has no unique form for spins that can tilt. On 60 random magnets with small cells, in the DFT code but with smearing, older PAW data and coarser k-meshes, the spin–orbit part in its multicollinear form, which we trust less, differed from the projected form's by a median of 21%, and had the other sign for 6."}, "notes": ["With so heavy an element, second variation can be a third off a self-consistent result.", "The anisotropy is for 0 K, and includes the dipolar energy. We haven't tested the orbital moments against measurements.", "The remaining notes are on the crystal's structure and ground state.", "r²SCAN can give a metal moments that are too large, or that the real one lacks, and can choose the wrong order.", "r²SCAN's large moments on Mn made several metals' volumes over 5% too large in our tests."], "caution": "The crystal's structure or ground state is in some doubt; see the notes after the results.", "structure": {"cell": {"a": 3.99}, "sites": [["Mn", "3c", 0, 0.5, 0.5], ["Pt", "1a", 0, 0, 0], ["N", "1b", 0.5, 0.5, 0.5]], "relaxed_in": "r²SCAN", "starting_structure": "a measured one from the Crystallography Open Database"}, "values": {"anisotropy_constant_MJ_per_m3": -9.98, "anisotropy_energy_meV_per_magnetic_atom": -1.3, "easy_plane_at_right_angles_to": "c", "direction_is_clear_of_the_k_point_error": true, "orbital_moments_μB": {"spins along c": {"Mn": 0.007, "Pt": 0.043, "N": -0.004}, "spins along a": {"Mn": 0.01, "Pt": 0.02, "N": -0.001}}}, "ground_state": {"method": "r²SCAN", "program": "dft", "energy_above_hull_meV_per_atom": 0, "magnetic_order": "antiferromagnetic"}, "notes_on_the_results": {"notes": ["In the calculated order, spins are opposed in 1/3 of the Mn–Mn pairs at 2.82 Å and in 1/3 at 3.99 Å. The real crystal's pattern can be another.", "Spin–orbit coupling is added to the collinear state by second variation. In r²SCAN the spin moments within atomic spheres are Mn ±3.40 and ±3.15; Pt ±0.11; N ±0.08 μB.", "The spins lie in the plane at right angles to c. Along c they cost 1.32 meV per magnetic atom more, so K = −9.98 MJ/m³, to within about 0.16 from the k-points and how they are summed. The order has less symmetry than the crystal, and this is for the domain whose spins are reversed by the shortest step along c and kept by that along a.", "In meV per magnetic atom, the energy along a less that along c is made of −1.15 from spin–orbit coupling in second variation with smearing, +0.00 from removing the smearing and −0.17 from the dipolar fields between the atoms (without a sample's shape). Half the change in each element's spin–orbit energy is Mn +0.03, Pt −1.06, N +0.00. That splits what two elements cause together equally between them, and would add up to the first part if second order were exact.", "Orbital moments are means over a site's atoms, projected on orthogonalised (Löwdin) atomic orbitals, in second variation, and positive where parallel to the atom's spin.", "The dipolar part is summed over the spin density of the run without spin–orbit coupling. It leaves out each atom's field on itself, taking an atom to be all the points that lie nearest to it.", "In its projected form, r²SCAN sees the spin density only along the direction that is being tested, so a tilt of the spins away from that direction has no exchange field. Symmetry lets the spins cant when they lie along some of these directions. The projected form leaves out the energy of that canting, which can exceed the whole anisotropy, and reverse its sign.", "The finest k-mesh has 10,935 points. The directions' energies are summed on it by tetrahedra, which have no smearing but converge more slowly with the k-mesh. The density, the spin and orbital moments and the elements' shares have a Gaussian smearing of 0.1 eV. The PAW data and the cutoff, of 627 eV, are the defaults of the DFT code.", "The remaining notes are on the crystal's structure and ground state.", "In its magnetic order, a distortion strains the crystal by up to 2.1% and shifts atoms by up to 0.03 Å, which is averaged out in the structure that is given."]}, "run_times": {"this_property": ["r²SCAN single point (10 atoms, 405 k-points, spin-polarised): 47 s on 4 vCPUs (Intel Xeon).", "NumPy and SciPy, dipolar sum over the spin density: 6 s on 4 vCPUs (Intel Xeon).", "r²SCAN single point with force-theorem magnetic anisotropy, continued from the converged state, 2 runs (10 atoms, 405 k-points, spin-polarised): 8.9 min (3,240-point k-mesh for the non-self-consistent bands) and 18 min (10,935-point k-mesh for the non-self-consistent bands) on 4 vCPUs (Intel Xeon).", "Together these used 1.8 vCPU-hours."]}}